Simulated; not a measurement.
{"formula": "SrNi6As2", "space_group": "P4/mmm", "property": "electric field gradients and quadrupole couplings", "method": {"name": "r²SCAN", "program": "our DFT code", "known_error": "In our tests on 74 crystals, none a known magnet or with a U, 83 quadrupole couplings lay typically 10% from the measured ones, but small ones can be far off, and in four salts with nearly degenerate d orbitals Fe's Mössbauer splittings were mostly 1.6 to 3 times too large."}, "notes": ["The gradients are for atoms at rest. Vzz is the tensor's principal value of largest size. A coupling is the size of eQVzz/h, for the isotope's tabulated quadrupole moment Q (Stone, IAEA, INDC(NDS)-0833, 2021). A site's number counts its element's sites in the structure's order.", "The gradients are those of the magnetic state, whose order, uneven filling of the orbitals or slight distortion can give a site a gradient or an asymmetry that the structure's symmetry forbids. Where it makes a site's atoms differ, the largest is given. An NQR line leaves out the hyperfine field of that order, which would split it.", "The remaining notes are on the crystal's structure and ground state.", "r²SCAN can give a metal moments that are too large, or that the real one lacks, and can choose the wrong order."], "caution": "Some of these results are doubtful; see the notes after them.", "structure": {"cell": {"a": 4.02, "c": 8.316}, "sites": [["Sr", "1a", 0, 0, 0], ["Ni", "1b", 0, 0, 0.5], ["Ni", "1d", 0.5, 0.5, 0.5], ["Ni", "4i", 0, 0.5, 0.3379], ["As", "2h", 0.5, 0.5, 0.1988]], "relaxed_in": "r²SCAN", "starting_structure": "a calculated one from the Alexandria database"}, "values": {"sites": {"Sr": {"Vzz_1e21_V_per_m2": -2.99, "asymmetry": 0.0, "isotope": "87Sr", "quadrupole_coupling_size_MHz": 22.0, "highest_NQR_line_MHz": 3.67}, "Ni1": {"Vzz_1e21_V_per_m2": -5.13, "asymmetry": 0.0, "isotope": "61Ni", "quadrupole_coupling_size_MHz": 20.1, "highest_NQR_line_MHz": 10.0}, "Ni2": {"Vzz_1e21_V_per_m2": 1.0, "asymmetry": 0.0, "isotope": "61Ni", "quadrupole_coupling_size_MHz": 3.93, "highest_NQR_line_MHz": 1.97}, "Ni3": {"Vzz_1e21_V_per_m2": 1.28, "asymmetry": 0.3, "isotope": "61Ni", "quadrupole_coupling_size_MHz": 5.02, "highest_NQR_line_MHz": 2.54}, "As": {"Vzz_1e21_V_per_m2": 5.43, "asymmetry": 0.0, "Vzz_axis": "along c (towards a neighbouring Ni)", "isotope": "75As", "quadrupole_coupling_size_MHz": 40.8, "highest_NQR_line_MHz": 20.4}}}, "ground_state": {"method": "r²SCAN", "program": "our DFT code", "energy_above_hull_meV_per_atom": 93, "magnetic_order": "ferromagnetic"}, "notes_on_the_results": {"notes": ["By Löwdin's projections, As's p orbital along the axis of Vzz holds 1.24 electrons, and the two across it 1.33 each on average. These counts move charge from anions to cations, so they compare only between sites with like neighbours, and to about 0.03 electron. In our tests an imbalance of under 0.2 electron followed the gradient poorly.", "The gradient at Ni1, Ni2 and Ni3 is less sure than the known error says. In our repeats of gradients over 0.3 × 10²¹ V/m² that passed our other checks, our DFT code's and VASP's sizes differed by over a quarter at 17 of 48 sites of Ni and 12 of 44 of Ir, against 4% of all others.", "At Sr, Ni1, Ni2 and Ni3, a coarser mesh of k-points may change the gradient by up to a quarter, or by 0.04 × 10²¹ V/m² where it is small."]}, "run_times": {"this_property": ["Our DFT code, r²SCAN single point with electric field gradients, 2 runs (9 atoms, spin-polarised): 82 s (1,440 k-points) and 2.0 min (2,800 k-points) on 16 vCPUs (Intel Xeon).", "Our DFT code, r²SCAN single point (9 atoms, 648 k-points, spin-polarised): 2.7 min on 4 vCPUs (Intel Xeon).", "Together these used 66 vCPU-minutes."]}}